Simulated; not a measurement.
{"formula": "Cu2ZnGeSe4", "space_group": "I-42m", "property": "relaxed structure and ground state", "method": {"name": "r²SCAN-L", "program": "VASP 6.6.1", "in_general": "The crystal is relaxed with density functional theory in VASP, a plane-wave PAW code, using r²SCAN-L, a meta-GGA functional that takes the density's Laplacian in place of the orbitals' kinetic energy, with spin. DFT starts from a learned potential's guess (PET-MAD or PET-OMat) where that lies near the starting structure, and from the starting structure too where the guess goes far. A few collinear magnetic orders are tried wherever a moment survives, and the relaxation keeps the starting symmetry unless such an order lowers it. All this is at 0 K, for perfectly ordered crystals, without zero-point energy, spin–orbit coupling, a Hubbard U or long-range dispersion forces. VASP gives the energies, forces and stresses, and our own optimiser moves the atoms and the cell, with the stress corrected for the finite cutoff. With moments it converges badly in VASP at these settings. In our tests on 16 small magnets a tenth of its runs failed, and only four crystals had a result after four or more hours on 16 CPUs. Four elements that it doesn't take here converged in it to energies that seem too low by over 0.1 eV per atom, and a compound could do the same.", "caveats": ["In our tests this functional took one or more elements, which it isn't run on, to energies that seem too low by over 0.1 eV per atom. A compound could do the same."]}, "values": {"volume_Å3_per_atom": 22.1, "density_g_per_cm3": 5.46, "formation_energy_eV_per_atom": -0.392, "band_gap_eV": 0.0, "magnetic_order": "none"}, "structure": {"cell": {"a": 5.605, "c": 11.256}, "sites": [["Cu", "4d", 0, 0.5, 0.25], ["Zn", "2a", 0, 0, 0], ["Ge", "2b", 0, 0, 0.5], ["Se", "8i", 0.2455, 0.2455, 0.371]], "relaxed_in": "r²SCAN-L", "starting_structure": "a calculated one from the Materials Project", "before_relaxation": {"space_group": "I-42m", "cell": {"a": 5.653, "c": 11.291}, "sites": [["Cu", "4d", 0, 0.5, 0.25], ["Zn", "2a", 0, 0, 0], ["Ge", "2b", 0, 0, 0.5], ["Se", "8i", 0.2456, 0.2456, 0.3699]]}}, "notes_on_the_results": {"notes": ["Relaxed Cu₂ZnGeSe₄: space group I-42m, 8 atoms in the primitive cell, 22.10 Å³ per atom, 5.46 g/cm³", "Neighbours: Cu has 4 Se at 2.40 Å [CuSe₄ tetrahedron]. Zn has 4 Se at 2.49 Å [ZnSe₄ tetrahedron]. Ge has 4 Se at 2.43 Å [GeSe₄ tetrahedron]. Se has 2 Cu at 2.40 Å, 1 Ge at 2.43 Å and 1 Zn at 2.49 Å. The shortest Cu–Cu distance is 3.96 Å, Zn–Ge 3.96 Å, Cu–Zn 3.97 Å and Cu–Ge 3.97 Å.", "Formation energy: −0.392 eV per atom, from fcc Cu (space group Fm-3m), hcp Zn (space group P6_3/mmc), Ge (space group Fd-3m) and trigonal Se (space group P3_121).", "Magnetism: no moments. No lower state came from starting with parallel spins.", "Band gap (r²SCAN-L): none, or under 0.05 eV, as the valence and conduction bands touch or nearly do. The density of states at the Fermi level, averaged over about 0.1 eV, is under 0.02 per eV per atom."]}, "run_times": {"this_calculation": ["VASP, r²SCAN-L single point, 4 runs (8 atoms): from 90 s (147 k-points, light settings) to 6.8 min (245 k-points) on 4 vCPUs, summing to 15 min.", "The learned potential PET-OMat, finite-difference Hessian to precondition DFT's relaxation (8 atoms): 14 s on 4 vCPUs (AMD EPYC).", "VASP, r²SCAN-L relaxation (8 atoms, 147 k-points, 3 steps): 8.5 min on 16 vCPUs (AMD EPYC).", "VASP, r²SCAN-L single point with band energies (8 atoms, 245 k-points, bands at 278 k-points): 4.6 min on 16 vCPUs (Intel Xeon).", "Together these used 4.6 vCPU-hours."]}}